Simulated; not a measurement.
{"formula": "Mg3HgTe4", "space_group": "P-43m", "property": "point defect", "of": {"defect": "Mg vacancy"}, "method": {"name": "r²SCAN+rVV10 supercell at one k-point, searched from several starting structures in PBEsol, corrected for its size, and set against HSE06's band edges", "program": "VASP 6.6.1, with our DFT code for the band edges and the permittivity, and pydefect 0.10.1 for the correction", "known_error": "This sort of defect wasn't checked systematically, but donors' levels deeper than 0.1 eV were 0.4 eV from measured ones on average, and anion vacancies' 0.6 eV, and localised holes were up to 0.8 eV too deep; formation energies were 0.5 eV off for Schottky and Frenkel pairs, nearly all in halides, and a like calculation of neutral oxygen vacancies was 0.8 eV off."}, "notes": ["Charges from +4 to −2 were calculated, in a supercell of 48 atoms whose images lie 11.2 Å apart. There, at one mean-value k-point, away from Γ, VASP relaxed 30 defect structures with PBEsol, and then, with r²SCAN+rVV10, the best at each charge that the defect held. A relaxation stops, often at its first step in the second functional, once it is predicted to gain under 4 meV more in the first or 8 meV in the second, and that gain is counted. One that runs out of steps may have up to 50 meV left. The size correction (after Kumagai and Oba) uses a static permittivity of 10.0.", "The remaining notes are on the crystal's structure and ground state.", "The gap in r²SCAN+rVV10 is typically 20 to 30% too narrow, by our tests.", "With spin–orbit coupling a gap in r²SCAN+rVV10 is usually too narrow, so it needn't be nearer the real one than the gap without."], "caution": "Some of these results are doubtful; see the notes after them.", "values": {"host_band_gap_eV": 1.99, "stable_charges": [2, 0, -1, -2], "further_charges_may_be_stable": true, "transition_levels": [{"charges": "+2/0", "above_valence_band_eV": 0.41, "below_conduction_band_eV": 1.57}, {"charges": "0/-1", "above_valence_band_eV": null, "below_conduction_band_eV": null}, {"charges": "-1/-2", "above_valence_band_eV": 1.08, "below_conduction_band_eV": 0.91, "kind": "hole localised at the defect"}], "formation_energy_with_fermi_level_at_valence_band_top_eV": {"+4": 1.5, "+2": 1.09, "0": 1.92, "-1": 2.64, "-2": 3.72}, "formation_energy_with_fermi_level_in_mid_gap_eV": 1.65, "growth_for_these_energies": {"favours_the_defect": "most", "chemical_potentials_from_elements_at_0_K_eV": {"Mg": -1.97}, "in_equilibrium_with": ["the phases into which the crystal would decompose, in its place", "solid MgTe from the Materials Project", "solid MgTe₂ from the Materials Project"]}, "opposite_growth": {"chemical_potentials_from_elements_at_0_K_eV": {"Mg": -1.74}, "in_equilibrium_with": ["the phases into which the crystal would decompose, in its place", "elemental Hg", "solid HgTe from the Materials Project", "solid MgTe from the Materials Project"], "adds_to_formation_energy_eV": 0.23}, "unpaired_electrons": {"+2": 0, "0": 0, "-1": 1, "-2": 0}, "capture_of_a_carrier": {"charge_before": -1, "captures": "electron", "zero_phonon_line_eV": 0.91, "relaxation_energy_eV": 0.53, "mean_phonon_energy_meV": 17, "huang_rhys_factor": 31.0, "classical_barrier_to_nonradiative_capture_eV": 0.07, "emission_peak_if_radiative_eV": null, "emission_width_at_300_K_eV": null}}, "structure": {"cell": {"a": 6.459}, "sites": [["Mg", "3c", 0, 0.5, 0.5], ["Hg", "1a", 0, 0, 0], ["Te", "4e", 0.2538, 0.2538, 0.2538]], "relaxed_in": "r²SCAN+rVV10", "starting_structure": "a calculated one, made by putting other elements into a structure from the Materials Project or the Crystallography Open Database and relaxing it with the learned potential PET-OMat"}, "ground_state": {"method": "r²SCAN+rVV10", "program": "our DFT code", "energy_above_hull_meV_per_atom": 10, "magnetic_order": "none"}, "notes_on_the_results": {"notes": ["Aligned by the mean electrostatic potential, HSE06's valence-band top lies 0.25 eV below r²SCAN+rVV10's, and its conduction-band bottom 0.18 eV above r²SCAN+rVV10's, whose gap is 1.55 eV with the supercell's settings. These values leave out spin–orbit coupling, which narrows the ground state's gap by 0.24 eV. Unless it is said below, a deep level stays put while those edges move, so its depth changes by that edge's shift.", "The level (+2/0) takes more than one electron at once, and there the charge +1 lies at most 0.41 eV higher (which is what a free hole adds to the charge of 0), so the size of any negative U isn't known. The level (0/−1) isn't settled, since if the localised hole comes out too deep, it comes out too near the valence band. The crossing (0/−2) doesn't depend on that, and lies 0.90 eV above the valence-band top. At the level (−1/−2) the hole is localised on a single Te (one with 1 Hg and 2 Mg neighbours). Its energy is taken from the orbital that it empties, in the distorted cell with that orbital filled, since r²SCAN would spread it out, and moves with the valence-band top from r²SCAN to HSE06.", "At a charge of −2, its 4 nearest Te (at first 2.78 Å away) move about 0.25 Å inwards. At a charge of 0, its 4 nearest Te (at first 2.78 Å away) move by 0.2 to 0.6 Å inwards, and two Te have formed a bond of 2.86 Å. At a charge of +2, its 4 nearest Te (at first 2.78 Å away) move about 0.55 Å inwards, and 4 atoms have between them formed 2 Te–Te bonds of 2.86 Å. At a charge of −1 the defect has the localised hole. 71% of its orbital is on one Te. The Te's 2 bonds to Mg, of 2.74 Å, lengthen by 0.08 Å, and its bond to Hg, of 2.75 Å, lengthens by 0.16 Å. The Te moves 0.51 Å relative to those neighbours.", "At a charge of +4 it or the atoms near it can rearrange, but the best such structure that was found misses being stable by 0.41 eV where it comes nearest: one Te atom nearby moves 2.7 Å, into the empty site, and then has 3 Te at 2.82 Å.", "These energies put the crystal 10 meV per atom above its competing phases of other formulas, which is within the functional's error, so it is taken as level with them, which narrows the chemical potentials' range or fixes them.", "At a charge of −1 the defect can capture an electron from the conduction-band bottom, which frees 0.91 eV. The atoms then move, by 9.2 amu^½ Å in mass-weighted distance, and give 0.53 eV to phonons, so the emission peaks at 0.37 eV. Of that relaxation, 0.13 eV is the correction for the cell's size, mostly for the ions' polarisation beyond it. The motion and its forces are only those within the cell. By the forces that set off that motion, the phonons' mean energy is 17 meV, and so the Huang–Rhys factor is 31. That makes the band 0.23 eV wide at half its height in the cold, and 0.40 eV at 300 K. The two states' parabolas cross 0.07 eV up, which is the classical barrier to capture without light. Any error in HSE06's gap passes into these energies. Stiff modes rule the phonons' mean energy, so the Huang–Rhys factor is a lower bound. By these energies so much of what the capture frees goes to phonons that it would hardly give light, so its peak and width are only for information. In our tests in GaN, this method's emission peaks were 0.15 to 0.9 eV too low.", "At a charge of +1 and 0 at least one starting structure didn't settle, or rearranged the whole cell, and is left out. At a charge of 0 or above, the vacancy's holes can bond the anions around it in many ways. So further starting structures brought those anions together, or moved one towards the empty site. The most promising new structures, if any, were also relaxed in r²SCAN+rVV10, and count where it finds them clearly lower. A still lower one isn't ruled out.", "These numbers aren't settled, and are only for information. Counted from the valence-band top, the runs put the level (0/−1) at 0.72 eV.", "With the Fermi level less than 0.13 eV below the conduction-band bottom its energy is below zero, so it would form until it had pushed the Fermi level back.", "The size correction reaches 2.1 eV, so the energy at a charge of +4 is less sure. The charge −1 is stable by only 0.18 eV, which is within this method's error, so it may not be stable at all. Only the nearest neighbours are listed, so longer bonds may be left out."]}, "run_times": {"this_property": ["Our DFT code, r²SCAN single point, 2 runs (8 atoms): 6 s (128 k-points) and 9 s (32 k-points) on 4 vCPUs (AMD EPYC).", "Our DFT code, r²SCAN single point with band energies, 3 runs (8 atoms): from 5 s (32 k-points, bands at 4 k-points) to 6 s (5×5×5 k-mesh, bands at 4 k-points) on 4 vCPUs, summing to 17 s.", "Our DFT code, HSE06 single point (8 atoms, 32 k-points): 12 s on 16 vCPUs (AMD EPYC).", "Our DFT code, r²SCAN DFPT Γ-point phonons, permittivity and Born charges with their ground state (8 atoms, 54 k-points, further k-points of its own for the field's response): 3.1 min on 4 vCPUs (Intel Xeon Platinum 8488C).", "pydefect, finite-size charge corrections, 33 runs: 2 to 4 s each on 4 vCPUs, summing to 79 s.", "Its runs, timed or not, include those on the perfect crystal, and any on an element, but not those behind its hull of competing phases."]}}